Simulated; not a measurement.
{"formula": "BaZnSiO4", "space_group": "Cm", "property": "relaxed structure and formation energy", "method": {"name": "r²SCAN", "program": "dft", "known_error": "On oxides and halides in our tests, it missed measured formation enthalpies by 0.07 eV per atom and volumes by 1% on average. Its competing phases and elements may have used any of our builds. Put on one zero, their energies agreed within 0.13 meV per atom in nine of ten, but about one magnetic run in fifty ended in another state."}, "notes": ["A learned potential took the relaxation's first steps, and DFT finished it. No distortion of lower symmetry was looked for, except any that an order of spins or orbitals brings, so the crystal may be unstable against one.", "The hull is built from a list of measured and predicted phases of these elements, in the same method. Most of those were relaxed by a learned potential and then loosely by DFT, which in a few left the potential's cell as it was.", "A label such as O1 counts that element's sites, in the structure's order.", "The formation energy is relative to bcc Ba, hcp Zn, diamond Si and O₂ molecules.", "The gap in r²SCAN is typically 20 to 30% too narrow, by our tests."], "values": {"formation_energy_eV_per_atom": -2.721, "energy_above_hull_meV_per_atom": 83, "cohesive_energy_eV_per_atom": 5.51, "band_gap_eV": 4.28, "gap_is_direct": false, "least_direct_gap_eV": 4.53, "density_g_per_cm3": 4.47, "volume_Å3_per_atom": 15.65, "magnetic_order": "none", "dimensions_of_bonding": 3, "is_polar": true, "nearest_neighbours_Å": {"Si–O": 1.63, "Zn–O": 1.92, "Ba–O": 2.59}, "neighbours": {"Ba": "7 O at 2.59 to 3.14 Å [4 more O at 3.55 to 3.60 Å]", "Zn": "4 O at 1.92 Å [ZnO₄ tetrahedron, angles 101 to 112°]", "Si": "4 O at 1.63 Å [SiO₄ tetrahedron]", "O1": "1 Si at 1.63 Å, 1 Zn at 1.92 Å (Si–O–Zn 127°) and 1 Ba at 2.59 Å", "O2": "1 Si at 1.63 Å, 1 Zn at 1.92 Å (Si–O–Zn 126°) and 2 Ba at 2.96 Å", "O3": "1 Si at 1.63 Å, 1 Zn at 1.92 Å (Si–O–Zn 148°) and 2 Ba at 2.74 and 3.14 Å"}, "shortest_distances_of_other_pairs_Å": {"Zn–Si": 3.17, "Ba–Zn": 3.26, "Ba–Si": 3.64}, "lowest_mixture_of_other_formulas": [{"formula": "Ba2ZnSi2O7", "space_group": "C2/c", "share_of_atoms": 0.857, "formation_energy_eV_per_atom": -2.999, "structure_is_from": "the Materials Project"}, {"formula": "ZnO", "space_group": "P6_3mc", "share_of_atoms": 0.143, "formation_energy_eV_per_atom": -1.636, "structure_is_from": "the Materials Project"}], "energy_above_that_mixture_meV_per_atom": 83}, "structure": {"cell": {"a": 9.157, "b": 5.585, "c": 5.164, "beta": 123.93}, "sites": [["Ba", "2a", 0, 0, 0], ["Zn", "2a", 0.2782, 0, 0.7747], ["Si", "2a", 0.5215, 0, 0.5176], ["O", "2a", 0.3278, 0, 0.1883], ["O", "2a", 0.498, 0, 0.809], ["O", "4b", 0.1309, 0.2641, 0.5337]], "relaxed_in": "r²SCAN", "before_relaxation": {"source": "a calculated one from the Open Quantum Materials Database", "space_group": "Cm", "cell": {"a": 9.047, "b": 5.586, "c": 5.083, "beta": 123.61}, "sites": [["Ba", "2a", 0, 0, 0], ["Zn", "2a", 0.2887, 0, 0.7891], ["Si", "2a", 0.5311, 0, 0.531], ["O", "2a", 0.3314, 0, 0.2061], ["O", "2a", 0.5177, 0, 0.8414], ["O", "4b", 0.1401, 0.2637, 0.5377]]}}, "notes_on_the_results": {"notes": ["Through its 7 O, Ba shares edges with 3 Zn and 1 Si, and corners with 6 Ba, 1 Zn and 5 Si. Through its 4 O, Zn shares edges with 3 Ba, and corners with 1 Ba and 4 Si. Through its 4 O, Si shares an edge with 1 Ba, and corners with 5 Ba and 4 Zn.", "Another structure of this formula, one from the Materials Project in space group P6_3, lies 73 meV per atom below the crystal. That structure has a formation energy of −2.794 eV per atom and 14.9 Å³ per atom, and is listed with 42 atoms in its primitive cell. On its own mesh of k-points, that structure's gap is 4.3 eV in r²SCAN. The Materials Project or the COD lists a sample in that space group.", "No moments survive from a start with parallel spins.", "The band gap is indirect, from the zone-boundary point k = (1, 0, −0.5) to Γ. The least direct gap lies at Γ. Here k is in the reciprocal axes of the conventional cell."]}, "run_times": {"relaxation_and_ground_state": ["The learned potential PET-MAD, first guess at the structure, which DFT may not use (7 atoms): 14 s on 4 vCPUs (AMD EPYC).", "r²SCAN single point, 2 runs (7 atoms): 8 s (75 k-points, spin-polarised) and 12 s (7×7×7 k-mesh) on 4 vCPUs (AMD EPYC).", "r²SCAN relaxation (7 atoms, 75 k-points, 5 steps): 8 s on 4 vCPUs (AMD EPYC).", "r²SCAN single point with band energies, 2 runs (7 atoms, 75 k-points): 4 s (bands at 10 k-points) and 10 s (bands at 151 k-points) on 4 vCPUs (AMD EPYC).", "Together these used 3.7 vCPU-minutes."]}}